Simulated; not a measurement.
{"material": "amorphous Ta₅₆Nb₄₄ oxide", "family": "optical oxide films and glasses", "design": {"base": "Ta", "second": "Nb", "second_percent": 44, "third": null, "third_percent": 0, "fourth": null, "fourth_percent": 0}, "nominal_atomic_percent": {"Nb": 12.57, "O": 71.43, "Ta": 16.0}, "method": "One cell of this glass, which learned potentials quenched from the melt and DFT then relaxed. One cell's values scatter about the glass's. Springs kept the hot anions from pairing. So fast a quench leaves more disorder than a real glass has, and the composition may really crystallise or unmix. VASP then calculated the cells in r²SCAN+rVV10 at one k-point, without spin. A cell counts as relaxed if no force is over 0.15 eV/Å. A learned potential proposes how the ions follow a strain or a field, and directions in which it slides are pinned. That can leave one cell's modulus a fifth too high. The moduli are Voigt's averages, an upper bound. Neighbours are counted within 1.32 times the cation's usual distance to its three nearest anions, and their means are over the cations. The mean bond length averages each kind of bond's median. The formation energy is from the elements' crystals and molecules, whose runs had their own cutoff and k-meshes, with no correction. The electrons' responses are plain r²SCAN's. The spectrum is of independent electrons on a finer mesh, with the empty bands raised by HSE06's shift. Tauc's line is fitted where α is 30,000 to 200,000 per cm, and no gap is given where it ends well below the cells' lowest transitions. The index is at 633 nm, from ε∞ in a finite field, with that spectrum's dispersion.", "check_against_measurements": {"summary": "Against measurements on dense films and bulk glasses of oxides and oxynitrides, this method's mean error, and its root-mean-square error in a change, were: density 1% low and 5% (45 cases); Young's modulus 18% low and 21% (29 cases); index 1% high and 3% (34 cases); dielectric constant κ 3% low and 37% (76 cases); Tauc gap 13% low and 23% (31 cases, and 1 with no value). Over amorphous materials of all sorts, they were 1% high and 2% for 50 bond lengths, and 1% high and 13% for 53 coordination numbers. No formation energy or thermal conductivity was compared.", "properties": {"density": {"bar": "met", "least_change_taken_as_resolved": "12%"}, "Young's modulus": {"bar": "missed, with an error in a change of 21% (23% among films), against a bar of 11% and 64% for predicting no change", "least_change_taken_as_resolved": "26%"}, "refractive index": {"bar": "missed, with an error in a change of 4.1% among films, against a bar of 3.5% and 19% for predicting no change", "least_change_taken_as_resolved": "7%"}, "dielectric constant κ": {"bar": "missed, with an error in a change of 37% (45% among films), against a bar of 15% and 90% for predicting no change", "least_change_taken_as_resolved": "57%"}, "Tauc gap": {"bar": "missed, with an error in a change of 23%, against a bar of 9% and 39% for predicting no change", "least_change_taken_as_resolved": "26%"}, "mean bond length": {"bar": "missed, with an error in a change of 2.7% among films, against a bar of 2% and 22% for predicting no change", "least_change_taken_as_resolved": "4%"}, "mean coordination number": {"bar": "missed, with an error in a change of 13% (15% among films), against a bar of 10% and 69% for predicting no change", "least_change_taken_as_resolved": "17%"}}}, "atoms_in_the_cell": {"Nb": 13, "O": 70, "Ta": 15}, "density_g_per_cm3": 5.85, "youngs_modulus_gpa": 62.39, "mean_coordination": 5.571, "mean_bond_length_angstrom": 1.974, "formation_energy_ev_per_atom": -2.935, "bulk_modulus_gpa": 42.447, "shear_modulus_gpa": 24.856, "failures": [], "structure_from_the_learned_potential": {"cubic_cell_side_angstrom": 11.341, "positions_angstrom": {"Nb": [[11.073, 4.682, 9.99], [6.768, 6.171, 0.336], [9.578, 1.62, 8.898], [0.467, 0.252, 2.819], [1.346, 3.331, 6.912], [6.557, 9.49, 2.191], [6.142, 2.544, 10.854], [1.711, 7.829, 9.482], [10.389, 3.273, 3.968], [3.924, 0.578, 1.736], [6.231, 1.226, 7.789], [8.989, 0.704, 0.692], [9.171, 8.199, 4.525]], "O": [[0.007, 3.962, 5.292], [4.08, 10.719, 0.213], [3.453, 7.081, 8.623], [7.881, 7.127, 10.566], [5.887, 5.285, 4.112], [6.287, 3.015, 8.822], [2.727, 0.807, 9.819], [1.051, 1.618, 5.905], [9.882, 6.214, 9.203], [10.643, 4.824, 2.809], [10.997, 2.061, 7.759], [0.32, 2.088, 3.022], [2.683, 7.72, 11.09], [10.222, 7.629, 3.055], [2.268, 5.06, 6.733], [9.627, 11.318, 7.696], [5.007, 6.665, 6.91], [5.209, 5.778, 1.572], [4.15, 1.827, 3.301], [0.655, 3.124, 10.439], [5.51, 1.639, 0.977], [3.022, 6.61, 2.214], [11.236, 10.882, 4.434], [0.108, 8.677, 9.849], [5.136, 6.473, 10.503], [3.408, 6.468, 4.822], [4.123, 11.292, 7.69], [5.409, 8.148, 3.431], [2.246, 11.115, 2.47], [7.874, 6.963, 4.949], [7.976, 9.198, 3.387], [6.813, 5.72, 8.725], [5.573, 0.691, 9.582], [4.381, 3.033, 10.344], [2.772, 4.594, 0.071], [2.911, 8.633, 6.231], [10.481, 7.069, 5.564], [7.678, 10.76, 1.193], [0.034, 4.678, 7.868], [9.802, 1.693, 5.065], [1.081, 7.201, 7.606], [10.239, 0.836, 10.426], [9.044, 2.009, 1.851], [1.007, 6.031, 10.034], [8.698, 9.613, 9.613], [10.197, 5.014, 0.247], [9.111, 9.577, 5.845], [9.765, 8.125, 7.897], [3.076, 11.288, 5.299], [5.562, 1.6, 6.057], [9.268, 3.617, 9.212], [8.038, 6.077, 1.862], [8.857, 5.26, 6.808], [8.53, 3.978, 4.178], [3.018, 3.017, 5.709], [2.559, 9.613, 8.849], [6.866, 4.274, 11.298], [5.2, 10.716, 2.63], [2.74, 1.826, 0.87], [7.894, 1.602, 10.553], [5.104, 9.058, 9.353], [0.791, 10.556, 6.943], [10.166, 7.616, 0.458], [7.022, 8.264, 7.787], [8.03, 1.989, 7.64], [6.674, 4.064, 6.483], [6.337, 8.165, 0.975], [10.607, 11.092, 1.515], [2.256, 2.964, 8.422], [7.0, 10.922, 7.493]], "Ta": [[2.616, 10.299, 6.907], [9.88, 6.214, 1.771], [8.393, 9.577, 7.675], [7.448, 5.088, 5.133], [3.042, 6.709, 6.686], [3.552, 6.155, 0.462], [9.61, 7.993, 10.029], [2.552, 2.554, 10.453], [7.694, 4.233, 8.124], [4.11, 10.692, 9.658], [10.588, 6.41, 7.283], [3.934, 1.594, 5.1], [10.862, 0.56, 6.163], [5.535, 7.293, 8.629], [4.593, 6.546, 3.389]]}}, "structure_relaxed_by_dft": {"cubic_cell_side_angstrom": 11.269, "positions_angstrom": {"Nb": [[11.012, 4.666, 9.924], [6.728, 6.177, 0.374], [9.524, 1.612, 8.885], [0.483, 0.137, 2.786], [1.308, 3.265, 6.856], [6.508, 9.454, 2.222], [6.111, 2.549, 10.784], [1.708, 7.84, 9.399], [10.299, 3.161, 3.895], [3.893, 0.552, 1.732], [6.147, 1.26, 7.72], [8.952, 0.681, 0.712], [9.199, 8.215, 4.485]], "O": [[11.25, 3.832, 5.26], [4.109, 10.621, 0.228], [3.441, 7.045, 8.576], [7.801, 7.121, 10.488], [5.823, 5.277, 4.077], [6.201, 3.022, 8.747], [2.714, 0.794, 9.792], [1.081, 1.475, 5.932], [9.793, 6.192, 9.144], [10.599, 4.757, 2.803], [10.899, 2.052, 7.681], [0.349, 1.967, 3.015], [2.671, 7.733, 11.007], [10.232, 7.629, 3.024], [2.262, 4.992, 6.746], [9.555, 11.243, 7.707], [4.986, 6.564, 6.846], [5.126, 5.728, 1.569], [4.093, 1.862, 3.253], [0.596, 3.079, 10.414], [5.485, 1.628, 0.963], [2.961, 6.649, 2.174], [11.149, 10.703, 4.387], [0.106, 8.69, 9.782], [5.088, 6.428, 10.441], [3.293, 6.412, 4.761], [4.095, 0.041, 7.619], [5.35, 8.138, 3.469], [2.27, 10.943, 2.433], [7.911, 6.946, 4.868], [7.947, 9.188, 3.38], [6.779, 5.671, 8.668], [5.552, 0.716, 9.539], [4.34, 3.053, 10.324], [2.669, 4.564, 0.077], [3.005, 8.597, 6.213], [10.474, 7.079, 5.524], [7.608, 10.692, 1.176], [0.026, 4.658, 7.824], [9.74, 1.594, 5.016], [1.086, 7.186, 7.542], [10.209, 0.789, 10.384], [9.07, 1.971, 1.906], [1.001, 6.033, 9.953], [8.597, 9.577, 9.567], [10.117, 5.001, 0.25], [9.097, 9.606, 5.818], [9.699, 8.103, 7.842], [3.076, 11.172, 5.18], [5.549, 1.627, 5.965], [9.234, 3.616, 9.17], [8.014, 6.058, 1.888], [8.82, 5.25, 6.74], [8.458, 3.907, 4.124], [2.952, 2.986, 5.669], [2.551, 9.591, 8.778], [6.829, 4.276, 11.251], [5.202, 10.71, 2.708], [2.698, 1.799, 0.89], [7.887, 1.606, 10.488], [5.091, 9.014, 9.268], [0.746, 10.345, 6.863], [10.101, 7.6, 0.466], [6.971, 8.205, 7.686], [7.986, 2.016, 7.608], [6.643, 4.053, 6.41], [6.257, 8.095, 1.015], [10.526, 10.933, 1.491], [2.193, 2.915, 8.397], [6.937, 10.89, 7.44]], "Ta": [[2.599, 10.257, 6.823], [9.861, 6.177, 1.781], [8.314, 9.541, 7.627], [7.411, 5.079, 5.054], [3.028, 6.644, 6.636], [3.496, 6.127, 0.44], [9.557, 7.972, 9.97], [2.512, 2.558, 10.412], [7.677, 4.193, 8.04], [4.102, 10.647, 9.596], [10.521, 6.385, 7.235], [3.898, 1.578, 5.039], [10.772, 0.457, 6.143], [5.501, 7.224, 8.571], [4.526, 6.539, 3.362]]}}, "run_times": ["melt and quench on the learned potential PET-MAD-S 1.6 (with VASP's single points, to correct its pressure), 3 runs (98 atoms): 3,563 to 9,633 s each on 4 vCPUs (AMD EPYC, Intel Xeon).", "r²SCAN+rVV10 relaxation in VASP, 6 runs (98 atoms): 433 to 1,408 s each on 16 vCPUs (AMD EPYC, Intel Xeon).", "r²SCAN response to a field in VASP, 4 runs (98 atoms): 1,511 to 3,569 s each on 16 vCPUs (AMD EPYC, Intel Xeon).", "r²SCAN response to a field in VASP (again, by damped steps, as the Born charges had missed their sum rule), 2 runs (98 atoms): 2,412 to 7,017 s each on 16 vCPUs (AMD EPYC, Intel Xeon).", "r²SCAN+rVV10 force constants in VASP, 4 runs (98 atoms): 522 to 762 s each on 16 vCPUs (AMD EPYC, Intel Xeon).", "r²SCAN+rVV10 elastic constants in VASP, 6 runs (98 atoms): 899 to 1,463 s each on 16 vCPUs (AMD EPYC, Intel Xeon).", "HSE06 levels in VASP, 4 runs (98 atoms): 209 to 342 s each on 16 vCPUs (AMD EPYC, Intel Xeon).", "r²SCAN optical spectrum in VASP, 4 runs (98 atoms): 626 to 1,231 s each on 16 vCPUs (AMD EPYC, Intel Xeon).", "melt and quench on the learned potential PET-MAD-S 1.6, 3 runs (98 atoms): 7,573 to 10,199 s each on 4 vCPUs (AMD EPYC)."]}